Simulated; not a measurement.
{"formula": "SnTe", "space_group": "Pnma", "property": "barrier to an ion's migration", "of": {"ion": "Sn", "charge": 2, "mechanism": "interstitial", "path": "the easiest"}, "method": {"name": "r²SCAN+rVV10 in a supercell, on paths from nudged elastic bands in the learned potential PET-OMat", "program": "The DFT code, with UPET 0.3.1 and ASE 3.30 for the paths", "known_error": "For insulators' own interstitials we have compared only four barriers with measurements, and plain r²SCAN was 0.2 to 0.4 eV too low for F in three fluorites, and 0.06 for Ag in AgBr."}, "notes": ["The barrier is the least energy, above the lowest form of one isolated interstitial, at which the hops that were found join into an endless path. The energy to make the interstitial, its binding to other defects, and zero-point motion are left out.", "The potential's own figures and the hops' lengths come from structures that the learned potential PET-OMat relaxed and DFT didn't. The potential was trained on PBE, and has no notion of charge.", "The limiting hop is that of DFT's path, and needn't be the one that sets the potential's own barrier.", "Within one search, any second potential only recalculates the energies, with no atom moved, and its figures aren't given here.", "The search follows a limited number of forms and hops, and can miss a lower path.", "Fixed settings of the search for hops, unless a run says otherwise: BFGS relaxes the defect's forms to 0.015 eV/Å or for 150 steps, whichever comes first. Each hop is first relaxed halfway along, in up to 5 of the roomiest ways past the atoms in between. Only hops that may bear on a barrier, and a few more, get a band, by one of those ways. Another way gets one only if its middle lies below that band's top, so a lower way can be missed. A band starts with 5 to 9 images between its ends, and has springs of 1 eV/Å² and the improved tangent. FIRE moves it to 0.3 eV/Å or for 25 steps, and then, with its top image climbing and looser limits for the others, to 0.04 eV/Å or for 80 steps. A band that passes a resting place is split there. A top image that hasn't settled is then moved on its own, by BFGS. A hop is given up if its ends relax to other places, if over 0.12 eV/Å is left on its top image, or if an atom jumps over 2.2 Å between images. In a larger cell BFGS relaxes each form and saddle to 0.01 eV/Å or for 110 steps, with a saddle kept from moving along its unstable mode, or along its band if none is found. It counts as lost there if its fastest atom's distance to one of its 4 nearest neighbours changes by over 0.3 Å. Any band still running 120 minutes into the search is stopped, and so is any relaxation at 180 minutes.", "Fixed settings of the denser bands in PET-OMat: up to 12 hops that still have no saddle, and may decide the easiest path or the barrier that was asked for, get such bands from two starts, and keep the lower. Those have 7 to 35 images between their ends, whatever number the run has set, and springs of 5 eV/Å². FIRE moves them whole for up to 250 steps, and only then do their top images climb, by BFGS. They are given up 220 minutes into the search, and in this potential the search's other two limits on time are 180 minutes longer than usual.", "Fixed settings of DFT's correction of a hop: it takes up to 10 quasi-Newton steps, which start from the potential's force constants and move no atom over 0.2 Å. They end once the next is predicted to change the energy by under 0.02 eV, or 0.06 after the last that is allowed, and that change is added. A saddle whose first forces reach 0.15 eV/Å (rms) is also tested by a step off it, if any step is left.", "The values leave out spin–orbit coupling."], "caution": "Some of these results are doubtful; see the notes after them.", "values": {"barrier_eV": 0.11, "path_crosses_the_crystal": "along b", "hops_calculated_in_DFT": [{"between": "form A and form B", "length_Å": 2.71, "saddle_above_the_lowest_form_eV": 0.11}, {"between": "form A and form A", "atoms_move_by_Å": [2.55, 2.55], "saddle_above_the_lowest_form_eV": 0.21}], "energy_above_the_lowest_form_eV": {"form A": 0.0, "form B": 0.11, "form C": 0.15, "form D": 0.41}, "by_the_learned_potential_alone": {"barrier_without_size_correction_eV": 0.22, "energies_along_the_limiting_hop_without_size_correction_eV": [0.0, 0.1, 0.18, 0.29, 0.18, 0.19, 0.14], "limiting_hop_bows_by_Å": 0.9}}, "structure": {"cell": {"a": 12.256, "b": 4.429, "c": 4.748}, "sites": [["Sn", "4c", 0.12, 0.25, 0.0922], ["Te", "4c", 0.358, 0.25, 0.0112]], "relaxed_in": "r²SCAN+rVV10", "starting_structure": "a calculated one from the Open Quantum Materials Database"}, "ground_state": {"method": "r²SCAN+rVV10", "program": "dft", "energy_above_hull_meV_per_atom": 13, "magnetic_order": "none"}, "notes_on_the_results": {"notes": ["The supercell has 64 atoms and repeats every 13.0 Å, with the crystal's lattice held. The interstitial is made by adding Sn²⁺, against a uniform background charge, so no polaron goes with it. The crystal's gap is too narrow to tell whether the interstitial keeps that charge, or passes some of it to the bands. PET-MAD was tried first, but didn't reach the saddle of a hop that might decide the barrier.", "As the potential relaxes it in this supercell, without DFT, the interstitial can rest in several forms. Form A is at (0.02, 0.75, 0.16), with 3 Te at 2.90 to 3.28 Å and 3 Sn at 2.91 to 3.06 Å. Form B, which is 0.14 eV higher, is at (0.05, 0.25, 0.49), with 3 Te at 2.91 to 2.97 Å and 2 Sn at 2.99 to 3.08 Å. Form C, which is 0.15 eV higher, is a pair of Sn atoms 2.89 Å apart, in place of one on a site of Sn. Form D, which is 0.27 eV higher, is a pair of Sn atoms 2.98 Å apart, in place of one on a site of Sn.", "The limiting hop runs uphill nearly all the way, so the barrier is the interstitial's own energy at its upper end, from which it has next to no barrier against falling back.", "The barrier isn't corrected for the strain between the defect and its periodic copies, which is often worth 0.1 eV. The potential's correction, from a cell of 320 atoms (23.5 Å), wasn't applied, since its energies shift there against each other by up to 0.25 eV, which is more than strain would explain, so the cell's size may matter more than usual. With the larger cell's energies, the potential's own barrier would go from 0.22 to 0.10 eV. No elastic band was run there, and its forms and saddles were only relaxed again, so one of them may have turned into another.", "Where the potential has the limiting hop's saddle, the moving Sn has 2 Te at 2.83 to 2.92 Å and 2 Sn at 2.87 to 2.96 Å (of the other atoms the nearest is Te, at 3.39 Å). If its nearest Te at the saddle had stayed where they are in the perfect crystal, they would be 2.10 to 2.73 Å away.", "On the potential's interstitial and saddle, r²SCAN+rVV10 found forces of 0.10 eV/Å (rms). Relaxing them in r²SCAN+rVV10 moved atoms by up to 0.15 Å. That took 1 step for the interstitial and 1 step for the saddle.", "Of 40 candidate hops, the potential has a finished band for 7. The search dropped 15 of the 40 beforehand, for lying over about 5 eV halfway or for sliding to another resting place. With no correction for the cell's size, it has the limiting hop's top at 0.29 eV. The lowest hops that this calculation left to the potential are one from form B to form D, in which 2 atoms move, but not in step, by 2.19 and 1.19 Å, with its top at 0.18 eV; one from form B to form D, in which 2 atoms move together, by 2.84 and 2.19 Å, at 0.27 eV; one from form A to form D, in which 2 atoms move together, by 2.27 and 2.19 Å, at 0.27 eV. Those with no finished band include one from form B to form D, in which 2 atoms move, by 1.10 and 1.01 Å, whose roughly relaxed middle lies at 0.26 eV.", "The limiting hop has another hump, at 0.19 eV in the potential, which DFT didn't calculate, so the barrier may be higher.", "No barrier is given for all three directions, since DFT didn't settle the saddle in 10 steps from the learned potential's structure.", "The remaining notes are on the crystal's structure and ground state.", "The crystal lies 13 meV per atom above another structure of this formula, a measured one (COD 4031692) in space group Fm-3m.", "In r²SCAN+rVV10, a gap as narrow as this crystal's is often half the real one, or less."]}, "run_times": {"this_property": ["The learned potential PET-MAD, relaxations and nudged elastic bands for an interstitial's hops, then single points of the smaller cell in PET-OMat (65 atoms, at least 14 paths, minima and saddles relaxed again with 321 atoms): 67 min on 16 vCPUs (AMD EPYC).", "The learned potential PET-OMat, relaxations and nudged elastic bands for an interstitial's hops, then single points of the smaller cell in PET-MAD (65 atoms, at least 7 paths, minima and saddles relaxed again with 321 atoms): 6.5 min on 16 vCPUs (AMD EPYC).", "The learned potential PET-OMat, finite-difference Hessian to precondition DFT's steps, 6 runs (65 atoms): 26 to 70 s each on 4 vCPUs (AMD EPYC), summing to 4.4 min.", "r²SCAN+rVV10 single point, 12 runs (65 atoms, 4 k-points, charged cell): 22 to 28 s each on 16 vCPUs (AMD EPYC), summing to 5.0 min.", "Together these used 21 vCPU-hours."]}}